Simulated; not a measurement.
{"formula": "C12H16N2OS", "space_group": "P-1", "property": "refractive index and optical absorption", "method": {"name": "r²SCAN+rVV10 by independent particles, moved to HSE06's gap, without excitons, local fields, phonons or spin–orbit coupling", "program": "dft", "known_error": "In our tests on three crystals of molecules or rare-gas atoms the refractive index was 6 to 9% too high, partly because their relaxed cells are denser than the measured ones."}, "notes": ["Local fields, which are strong in a molecule or a molecular ion, would lower the index most along its bonds, and can halve the birefringence, though they hardly changed a carbonate's.", "The onsets rest on HSE06's gap, which is too narrow in such crystals, and leave out excitons, which lower a real edge and so take back much of that error, or reverse it. In our two tests, that gap lay 0.3 and 0.4 eV above the measured edge of absorption.", "Coordinates of k are in the reciprocal axes of the conventional cell.", "The remaining notes are on the crystal's structure and ground state.", "In a crystal of molecules, the gap in r²SCAN+rVV10 was typically 35 to 45% narrower than by G₀W₀ in our tests."], "values": {"refractive_index_at_long_wavelengths": 1.74, "electronic_permittivity": 3.04, "refractive_index_at_589_nm": 1.78, "refractive_index_at_589_nm_by_polarisation": {"at 35° from c": 1.73, "at 40° from b": 1.77, "at 50° from b": 1.85}, "birefringence_at_long_wavelengths": 0.113, "birefringence_at_589_nm": 0.124, "abbe_number": 25, "onset_of_direct_absorption_at_1_per_μm_eV": 4.49, "onset_above_band_gap_eV": 0.31, "onset_of_direct_absorption_at_10_per_μm_eV": 4.64, "direct_absorption_at_589_nm_per_μm": 0, "efficiency_of_an_ideal_solar_cell_0.5_μm_thick_by_direct_absorption_percent": 0.0}, "structure": {"cell": {"a": 7.596, "b": 8.307, "c": 10.078, "alpha": 103.11, "beta": 89.8, "gamma": 109.31}, "sites": [["C", "2i", 0.0381, 0.3232, 0.3514], ["C", "2i", 0.1633, 0.9908, 0.7044], ["C", "2i", 0.2086, 0.446, 0.4424], ["C", "2i", 0.2184, 0.2069, 0.0477], ["C", "2i", 0.2431, 0.7574, 0.1022], ["C", "2i", 0.2579, 0.6385, 0.9849], ["C", "2i", 0.2833, 0.6236, 0.4079], ["C", "2i", 0.3876, 0.014, 0.302], ["C", "2i", 0.402, 0.8892, 0.173], ["C", "2i", 0.4058, 0.2184, 0.9959], ["C", "2i", 0.4242, 0.1016, 0.8773], ["C", "2i", 0.432, 0.6513, 0.9361], ["H", "2i", 0.0505, 0.1311, 0.4445], ["H", "2i", 0.1082, 0.7462, 0.1431], ["H", "2i", 0.1174, 0.1947, 0.966], ["H", "2i", 0.1341, 0.5361, 0.9305], ["H", "2i", 0.1611, 0.0921, 0.0908], ["H", "2i", 0.1702, 0.4585, 0.5484], ["H", "2i", 0.1751, 0.6836, 0.41], ["H", "2i", 0.2243, 0.8414, 0.8158], ["H", "2i", 0.2287, 0.3247, 0.1259], ["H", "2i", 0.2433, 0.9808, 0.3296], ["H", "2i", 0.3146, 0.3819, 0.435], ["H", "2i", 0.3338, 0.6125, 0.306], ["H", "2i", 0.3998, 0.7117, 0.4803], ["H", "2i", 0.4428, 0.5559, 0.8457], ["H", "2i", 0.4368, 0.1498, 0.2913], ["H", "2i", 0.4737, 0.0088, 0.3866], ["O", "2i", 0.0449, 0.6302, 0.7283], ["N", "2i", 0.0168, 0.847, 0.6342], ["N", "2i", 0.2611, 0.9671, 0.8035], ["S", "2i", 0.2047, 0.184, 0.6627]], "relaxed_in": "r²SCAN+rVV10", "starting_structure": "a measured one from the Crystallography Open Database"}, "ground_state": {"method": "r²SCAN+rVV10", "program": "dft", "energy_above_hull_meV_per_atom": 125, "magnetic_order": "none"}, "notes_on_the_results": {"notes": ["Every transition is moved up by 0.89 eV, which makes the least direct gap 4.22 eV, as in HSE06. The band gap in HSE06 is 4.18 eV, and without phonons nothing is absorbed between the two.", "The transition across r²SCAN+rVV10's least direct gap, at the zone-boundary point k = (0, 0, 0.5), is weak: its Kane energy 2|p|²/m is 0.02 eV, as a mean over polarisations. The first transition at that point whose mean Kane energy is 1 eV or more lies 0.39 eV higher.", "Some polarisation reaches 1 per μm at 4.27 eV, and at 5.21 eV all of them do, a spread of 0.94 eV. The first polarisation lies at 32° from b and the last at 42° from a, 88° apart. In between, the strongest absorption falls back to 0.84 per μm, at 4.43 eV.", "Up to 11 eV, the mean ε₂, smoothed by 0.1 eV, has peaks of 2.5 at 4.9 eV, 5.7 at 6.2 eV, 0.96 at 6.9 eV and 1.5 at 9.3 eV."]}, "run_times": {"this_property": ["HSE06 single point with band energies (64 atoms, 12 k-points, bands at 6 k-points): 23 s on 16 vCPUs (AMD EPYC).", "r²SCAN+rVV10 single point with independent-particle optics (64 atoms, 36 k-points, 233 bands, k·p interpolation between the k-points): 49 s on 16 vCPUs (AMD EPYC).", "r²SCAN+rVV10 single point with independent-particle optics (64 atoms, 36 k-points, 1 k-point for the optics, 88 empty bands): 22 s on 16 vCPUs (AMD EPYC).", "Together these used 25 vCPU-minutes."]}}